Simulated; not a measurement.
{"what": "The passage of one Co atom through monolayer 1H-MoSe₂ with one Se vacancy in the upper face.", "series": ["Metals through monolayer 1H-MoSe₂ with one Se vacancy in the upper face (the metal changes)", "Co through openings in monolayer 1H-MoSe₂ (the opening changes)", "Co through sheets with one chalcogen vacancy in the upper face (the sheet changes)"], "method": "Plane-wave PAW DFT in our DFT code, with a smooth cutoff about 510 eV, Gaussian smearing of 0.01 eV, a dipole correction and a search for lower electronic states at each minimum and top. Structures, and every value that names no other method, are from r²SCAN+rVV10 on Γ alone, at its own lattice constant. The values of HSE06+rVV10, rev-vdW-DF2, RPBE are single points at those structures, and not their own minima or saddles. HSE06's rVV10 has our DFT code's own fitted damping. RPBE has no dispersion. Each value under energies includes the change that r²SCAN+rVV10 gave on a Γ-centred 3×3 k-mesh. The periodic cell is neutral, with one guest, and the sheet free-standing, with no substrate, metal film or field. Energies are static, with no zero-point or thermal terms, and with collinear spin and no spin–orbit coupling.", "search": "The learned potential PET-MAD-S 1.6 proposed the structures: it dropped the atom on up to ten spots of each face (or of one, where they're alike) and put it at 16 random places in the sheet, all within 2.5 Å of the defect's middle, and relaxed 14 ways through, of which 3 had their minima relaxed in DFT. The minima and tops given here were then relaxed in r²SCAN+rVV10, with every atom free and the cell fixed, the tops by a climbing elastic band. The atom was also dropped into the widest channel in r²SCAN+rVV10 itself. The path is the lowest over all those hops, which may be joined through copies by symmetry. Hops that looked far lower than the highest weren't climbed. No path was tried on which the atom stays behind in place of one of the sheet's, so a lower route may exist.", "lab_check": "The barriers are unchecked, as we found no measured one for a metal's passage through a known opening. Against related measurements, mostly on supported sheets or bulk crystals, r²SCAN+rVV10 missed two of our marks. Taking a top under the free atom's energy plus 0.3 eV as passable, it gave 4 of 5 reported outcomes (3 of them inferred with DFT's help), but not the only one that was blocked, Au at bilayer silica. For K on graphene it gave a binding 46% (0.46 eV) stronger, and a height just over 7% lower, than those on graphite, against marks of 25% and 7%. It met our marks on 6 bond lengths in graphene's holes (1.2% off on average; 4 are EXAFS fits of N-doped carbon powders) and on adatoms' sites and magnetism (5 of 6 right, but not Co's site).", "known_errors": "The search can miss a lower path or minimum. A second one, with other random starts and twice the effort, moved 5 of 58 random cases' barriers by over 0.1 eV: one down by 0.4 eV (53%), and four up by 8 to 14%. Another learned potential led DFT to a barrier over 0.1 eV lower in 2 of 27 (by 4 to 5%), and to such a deeper minimum in 1 of 28 (by 7% of its binding). Cells about twice as large moved 10 barriers by 0.05 eV on average (1.5% of their mean, but 45% of the smallest), and their binding energies by up to 7%, though the cases that depend most on the k-mesh weren't among them. In 4 cases VASP, on the same structures, differed by up to 0.02 eV in the barrier (at most 8%) and up to 0.13 eV in the binding energy (29% of that one).", "definitions": "A minimum counts if the guest has pulled none of the sheet's atoms from its place and lies within 3.3 Å of the defect's axis, or else only where no other was found. A landing is the lowest such one that an atom dropped from that side relaxed into, which can lie within the sheet, or at which the proposed paths stopped at over 2.2 Å from the middle on that side, if the way from there has the same top. A barrier is the path's top over that landing, so it leaves out the energy to get away again afterwards. The binding energy is the free atom's and the empty sheet's, less that of the deepest minimum that counts, which needn't lie on the path. A height is over the sheet's middle plane, as that lies about the atom. The solid metal is hcp Co.", "empty_sheet": {"cell": "Mo27Se53", "unstrained_lattice_constant_A": 3.304, "faces_are_alike": false, "widest_straight_channel_radius_to_the_nuclei_A": 1.83, "cell_moment_muB": {"r²SCAN+rVV10": 0.0, "HSE06+rVV10": 0.0, "rev-vdW-DF2": 0.0, "RPBE": 0.0}, "highest_filled_and_lowest_empty_level_from_the_upper_vacuum_eV": {"r²SCAN+rVV10": [-5.6, -4.42], "HSE06+rVV10": [-5.84, -4.23]}, "about": "This is the lowest form that was found from starts near the plain cut. One whose atoms have hopped to other sites could be lower.", "largest_move_as_the_opening_relaxed_A": 0.16}, "free_atom_moment_muB": {"r²SCAN+rVV10": 3.0, "HSE06+rVV10": 3.0, "rev-vdW-DF2": 3.0, "RPBE": 3.0}, "energies": {"barrier_from_above_eV": {"r²SCAN+rVV10": 2.54, "HSE06+rVV10": 3.5, "rev-vdW-DF2": 2.12, "RPBE": 2.27}, "barrier_from_below_eV": {"r²SCAN+rVV10": 0.99, "HSE06+rVV10": 1.98, "rev-vdW-DF2": 0.45, "RPBE": 0.71}, "binding_energy_eV": {"r²SCAN+rVV10": 3.86, "HSE06+rVV10": 3.43, "rev-vdW-DF2": 3.99, "RPBE": 3.19}, "top_over_the_free_atom_eV": {"r²SCAN+rVV10": -1.32, "HSE06+rVV10": 0.07, "rev-vdW-DF2": -1.87, "RPBE": -0.92}, "deepest_minimum_over_the_solid_metal_eV": {"r²SCAN+rVV10": 1.03}, "top_over_the_solid_metal_eV": {"r²SCAN+rVV10": 3.57}, "deepest_minimum_over_an_adatom_on_the_perfect_sheet_eV": {"r²SCAN+rVV10": -1.86, "HSE06+rVV10": -2.31, "rev-vdW-DF2": -1.66, "RPBE": -1.61}, "top_over_an_adatom_on_the_perfect_sheet_eV": {"r²SCAN+rVV10": 0.68, "HSE06+rVV10": 1.19, "rev-vdW-DF2": 0.46, "RPBE": 0.66}}, "agreement": {"barrier_from_above": "The 4 functionals span 1.38 eV (54% of r²SCAN+rVV10's value), and agree on the sign.", "binding_energy": "The 4 functionals span 0.80 eV (21% of r²SCAN+rVV10's value), and agree on the sign.", "top_over_the_free_atom": "The 4 functionals span 1.94 eV (147% of r²SCAN+rVV10's value), and differ in sign."}, "rates": {"about": "log₁₀ of the passages a second of an atom at the upper landing, by Arrhenius's law with an assumed, and not calculated, attempt frequency of 10¹³ per second. It leaves out getting away on the far side, and the atom's leaving by easier ways.", "at_100_C": {"r²SCAN+rVV10": -21.3, "HSE06+rVV10": -34.3, "rev-vdW-DF2": -15.6, "RPBE": -17.7, "spread_in_decades": 18.6}, "at_400_C": {"r²SCAN+rVV10": -6.0, "HSE06+rVV10": -13.2, "rev-vdW-DF2": -2.9, "RPBE": -4.0, "spread_in_decades": 10.3}}, "landing_from_above": {"height_A": 1.67, "nearest_neighbours_A": {"Mo": [2.49, 2.54, 2.55]}, "guest_hirshfeld_moment_muB": 1.78, "guest_bader_charge_e": 0.14, "largest_move_of_a_sheet_atom_A": 0.11, "cell_moment_muB": {"r²SCAN+rVV10": 1.0, "HSE06+rVV10": 1.0, "rev-vdW-DF2": 1.0, "RPBE": 1.0}, "highest_filled_and_lowest_empty_level_from_the_upper_vacuum_eV": {"r²SCAN+rVV10": [-5.16, -4.29], "HSE06+rVV10": [-5.64, -4.12]}}, "landing_from_below": {"height_A": -2.7, "nearest_neighbours_A": {"Se": [2.29, 2.29, 2.3], "Mo": [2.67]}, "guest_hirshfeld_moment_muB": 1.8, "guest_bader_charge_e": 0.54, "largest_move_of_a_sheet_atom_A": 0.18, "cell_moment_muB": {"r²SCAN+rVV10": 1.0, "HSE06+rVV10": 1.0, "rev-vdW-DF2": 1.0, "RPBE": 1.0}, "highest_filled_and_lowest_empty_level_from_the_upper_vacuum_eV": {"r²SCAN+rVV10": [-5.0, -4.42], "HSE06+rVV10": [-5.42, -4.3]}}, "top_of_the_path": {"height_A": -1.07, "nearest_neighbours_A": {"Mo": [2.08], "Se": [2.23, 2.23, 2.33]}, "guest_hirshfeld_moment_muB": 0.06, "guest_bader_charge_e": 0.23, "sheet_bonds_opened": ["Mo–Se from 2.51 to 4.12 Å", "Mo–Se from 2.51 to 3.14 Å"], "largest_move_of_a_sheet_atom_A": 1.01, "cell_moment_muB": {"r²SCAN+rVV10": 1.0, "HSE06+rVV10": 1.0, "rev-vdW-DF2": 1.0, "RPBE": 1.0}, "highest_filled_and_lowest_empty_level_from_the_upper_vacuum_eV": {"r²SCAN+rVV10": [-5.31, -4.93], "HSE06+rVV10": [-5.61, -4.74]}, "energy_of_bending_the_sheet_alone_eV": 4.31}, "path": {"about": "From above to below, in r²SCAN+rVV10, without the finer mesh. Energies count from the landing from above, and the images' include the smearing's entropy.", "steps": [{"minimum_eV": 0.0, "height_A": 1.67, "nearest_neighbours_A": {"Mo": [2.49, 2.54, 2.55]}}, {"hop": "climbed", "top_eV": 2.48, "images_height_A": [1.67, 1.44, 0.81, -0.05, -0.79, -0.9, -0.7, -0.81, -0.68], "images_eV": [0.0, 0.12, 1.0, 2.09, 1.92, 2.06, 2.38, 2.48, 2.07], "images_cell_moment_muB": [1.0, 1.0, 1.0, 1.0, 1.0, 1.0, 1.0, 1.0, 1.0], "its_dips_relaxed": [{"minimum_eV": 1.84, "height_A": -1.22, "nearest_neighbours_A": {"Mo": [2.15, 2.48, 2.58], "Se": [2.19, 2.23, 2.41]}}]}, {"minimum_eV": 2.07, "height_A": -0.68, "nearest_neighbours_A": {"Mo": [2.19, 2.79, 2.88], "Se": [2.24, 2.31, 2.37, 2.37]}}, {"hop": "climbed", "top_eV": 2.51, "images_height_A": [-0.68, -1.07, -1.52, -1.42, -1.22], "images_eV": [2.07, 2.51, 2.24, 2.17, 1.86], "images_cell_moment_muB": [1.0, 1.0, 1.0, 1.0, 1.0]}, {"minimum_eV": 1.86, "height_A": -1.22, "nearest_neighbours_A": {"Mo": [2.11, 2.58, 2.58], "Se": [2.21, 2.22, 2.4]}}, {"hop": "climbed", "top_eV": 2.26, "images_height_A": [-1.22, -1.29, -1.66, -2.06, -2.7], "images_eV": [1.86, 2.07, 2.16, 2.26, 1.55], "images_cell_moment_muB": [1.0, 1.0, 1.0, 1.0, 1.0]}, {"minimum_eV": 1.55, "height_A": -2.7, "nearest_neighbours_A": {"Se": [2.29, 2.29, 2.3], "Mo": [2.67]}}], "crosses_this_far_from_the_axis_A": 1.8, "higher_paths_tops_eV": [2.59, 3.51]}, "structures": {"about": "Cartesian positions in Å, from r²SCAN+rVV10, of the guest and of 24 of the sheet's atoms about its way.", "cell": [[14.866, 8.583, 0.0], [-14.866, 8.583, 0.0], [0.0, 0.0, 17.0]], "empty": ["Mo 3.26 -1.88 -0.04", "Mo 1.57 0.90 -0.10", "Se 3.19 0.00 1.62", "Se 3.29 0.02 -1.70", "Se -4.94 2.85 1.67", "Se -4.96 2.86 -1.64", "Mo -1.57 0.90 -0.10", "Se 0.00 0.00 -1.81", "Mo -3.29 3.79 0.00", "Se -1.60 2.76 1.62", "Se -1.66 2.84 -1.70", "Mo 0.00 3.77 -0.04", "Se 1.60 2.76 1.62", "Se 1.66 2.84 -1.70", "Se 0.00 5.67 1.65", "Mo -3.26 -1.88 -0.04", "Se -1.59 -2.76 1.62", "Se -1.63 -2.86 -1.70", "Mo 0.00 -1.81 -0.10", "Se 1.59 -2.76 1.62", "Se 1.63 -2.86 -1.70", "Mo -4.93 0.95 0.00", "Se -3.19 0.00 1.62", "Se -3.29 0.02 -1.70"], "landing_from_above": ["Co 0.01 0.00 1.58", "Mo 3.27 -1.89 -0.02", "Mo 1.64 0.98 -0.11", "Se 3.21 0.02 1.62", "Se 3.32 0.00 -1.71", "Se -4.93 2.85 1.67", "Se -4.95 2.86 -1.63", "Mo -1.60 0.93 -0.08", "Se 0.01 0.00 -1.75", "Mo -3.28 3.80 0.01", "Se -1.59 2.79 1.63", "Se -1.66 2.86 -1.70", "Mo 0.01 3.80 -0.03", "Se 1.62 2.81 1.63", "Se 1.67 2.89 -1.73", "Se 0.00 5.69 1.65", "Mo -3.28 -1.91 -0.03", "Se -1.63 -2.80 1.63", "Se -1.67 -2.89 -1.73", "Mo -0.03 -1.91 -0.11", "Se 1.59 -2.79 1.62", "Se 1.66 -2.88 -1.71", "Mo -4.93 0.95 0.01", "Se -3.21 -0.02 1.63", "Se -3.31 0.00 -1.70"], "landing_from_below": ["Co -1.68 0.97 -2.85", "Mo 3.27 -1.89 -0.02", "Mo 1.58 1.00 -0.15", "Se 3.16 0.03 1.59", "Se 3.33 0.02 -1.69", "Se -4.92 2.84 1.66", "Se -4.97 2.87 -1.66", "Mo -1.54 0.89 -0.19", "Se 0.13 -0.08 -1.89", "Mo -3.30 3.79 -0.02", "Se -1.57 2.72 1.54", "Se -1.65 2.99 -1.78", "Mo 0.04 3.80 -0.07", "Se 1.60 2.79 1.61", "Se 1.70 2.90 -1.75", "Se 0.01 5.67 1.65", "Mo -3.27 -1.94 -0.07", "Se -1.62 -2.78 1.62", "Se -1.66 -2.92 -1.75", "Mo -0.08 -1.87 -0.14", "Se 1.55 -2.75 1.59", "Se 1.65 -2.89 -1.69", "Mo -4.93 0.97 -0.02", "Se -3.14 -0.01 1.54", "Se -3.41 -0.07 -1.78"], "top_of_the_path": ["Co -1.77 1.35 -1.09", "Mo 3.27 -1.89 -0.04", "Mo 1.61 0.94 -0.10", "Se 3.18 0.01 1.62", "Se 3.31 0.01 -1.71", "Se -4.88 2.87 1.58", "Se -4.99 2.84 -1.71", "Mo -1.22 0.25 0.59", "Se -0.02 -0.01 -1.78", "Mo -3.26 3.82 -0.17", "Se -1.59 2.75 1.48", "Se -1.64 3.32 -2.11", "Mo 0.00 3.84 -0.15", "Se 1.56 2.81 1.56", "Se 1.68 2.86 -1.74", "Se -0.01 5.69 1.59", "Mo -3.31 -1.94 0.06", "Se -1.58 -2.78 1.70", "Se -1.69 -2.91 -1.68", "Mo -0.01 -1.95 -0.11", "Se 1.61 -2.80 1.61", "Se 1.68 -2.90 -1.74", "Mo -4.97 0.94 -0.01", "Se -3.37 -0.06 1.81", "Se -3.37 -0.08 -1.67"]}, "run_times": ["relaxation with r²SCAN+rVV10 in our DFT code (3 atoms): 7 s on 8 vCPUs (AMD EPYC).", "starting structures, relaxed by the learned potential PET-MAD-S 1.6 (80 atoms): 46 s on 4 vCPUs (AMD EPYC).", "r²SCAN+rVV10 relaxations in our DFT code, with searches for lower electronic states, 26 runs (80 to 81 atoms): 147 to 3,122 s each on 16 vCPUs (AMD EPYC).", "a search for resting places and paths, by the learned potential PET-MAD-S 1.6 (81 atoms): 1,211 s on 8 vCPUs (AMD EPYC).", "r²SCAN+rVV10 climbing elastic band in our DFT code, with a search for lower electronic states at its top, 6 runs (81 atoms): 2,265 to 5,290 s each on 16 vCPUs (AMD EPYC, Intel Xeon).", "single points in our DFT code, with searches for lower electronic states, by r²SCAN+rVV10, rev-vdW-DF2, RPBE, 5 runs (1 to 81 atoms): 174 to 2,149 s each on 16 vCPUs (AMD EPYC).", "HSE06+rVV10 single point in our DFT code, started from r²SCAN+rVV10's, with searches for lower electronic states, 5 runs (1 to 81 atoms): 36 to 85 s each on one H200.", "single points in our DFT code, with searches for lower electronic states, by r²SCAN+rVV10 (80 atoms): 461 s on 16 vCPUs (AMD EPYC).", "r²SCAN+rVV10 relaxation of the solid metal in our DFT code (2 atoms): 12 s on 8 vCPUs (AMD EPYC)."]}